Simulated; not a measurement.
{"formula": "Cu2HgGeS4", "space_group": "Pmn2_1", "property": "orbital make-up of the electronic states", "method": {"name": "r²SCAN, with Löwdin's projections of the states", "program": "our DFT code", "known_error": "In our tests on 61 crystals, our DFT code and VASP agreed within 0.05 eV on a centre and 1 point on a share nine times in ten, but another choice of orbitals often changes a share by 10 to 60% of itself, and typically moves a centre by 0.1 eV, or by 0.3 for an early metal's d and 0.7 for a metal's p."}, "notes": ["Our DFT code projects the states on free atoms' orbitals, made orthogonal by Löwdin's method, and our own script averages over energy, so counts and shares are approximate.", "A shell's centre is the mean energy of the middle 80% of its filled states, over all its element's atoms, and its marks are the means around their 10% and 90% points. Its count includes its share of the bonds, so a formally empty shell has one too.", "Energies are from the valence-band top, and states are counted down to −12 eV, or −17 for Hg 5d, Ge 4s, Ge 4p and S 3p. A shell may have gaps between its marks, so its centre is a mean and needn't be a level. Weight in a distant band can pull a mark far out, and the centre too.", "The shares of the highest filled and the lowest empty state are means over any states that are degenerate with them. Those within 0.3 eV can differ, since a flatter band nearby can outweigh that state.", "These states are calculated without spin–orbit coupling, which would split Hg 5d.", "The remaining notes are on the crystal's structure and ground state.", "The ground state's two gaps alone don't show whether spin–orbit coupling has inverted the bands.", "r²SCAN puts Cu's and Ag's filled d levels too high, so such a compound's gap is typically 0.6 to 1.1 eV too narrow, and can close."], "caution": "Some of these results are doubtful; see the notes after them.", "structure": {"cell": {"a": 7.705, "b": 6.544, "c": 6.315}, "sites": [["Cu", "4b", 0.2494, 0.17, 0], ["Hg", "2a", 0, 0.3448, 0.4949], ["Ge", "2a", 0, 0.6776, 0.0033], ["S", "2a", 0, 0.3433, 0.0911], ["S", "2a", 0, 0.7089, 0.6479], ["S", "4b", 0.2297, 0.8447, 0.1381]], "relaxed_in": "r²SCAN", "starting_structure": "a calculated one from the Materials Project"}, "values": {"filled_shells": {"Cu 3d": {"electrons_per_atom": 9.7, "centre_eV": -1.88, "lower_mark_eV": -3.9, "upper_mark_eV": -0.8}, "Hg 5d": {"electrons_per_atom": 10.0, "centre_eV": -7.37, "lower_mark_eV": -7.7, "upper_mark_eV": -5.6}, "Ge 4s": {"electrons_per_atom": 1.2, "centre_eV": -10.96, "lower_mark_eV": -15.4, "upper_mark_eV": -5.7}, "Ge 4p": {"electrons_per_atom": 2.2, "centre_eV": null, "lower_mark_eV": null, "upper_mark_eV": -2.5}, "S 3p": {"electrons_per_atom": 4.8, "centre_eV": -4.14, "lower_mark_eV": -7.1, "upper_mark_eV": -1.0}}, "shares_within_0.3_eV_of_the_valence_band_top_percent": {"Cu 3d": 50, "S 3p": 45, "Hg 5d": 1, "Ge 4p": 1, "the rest": 3}, "shares_within_0.3_eV_of_the_conduction_band_bottom_percent": {"S 3p": 27, "Ge 4s": 9, "Cu 3d": 7, "Ge 4p": 1, "the rest": 56}, "shares_of_the_highest_filled_state_percent": {"S 3p": 49, "Cu 3d": 48, "Hg 5d": 1, "the rest": 2}, "shares_of_the_lowest_empty_state_percent": {"S 3p": 19, "Ge 4s": 11, "Cu 3d": 4, "Ge 4p": 1, "the rest": 65}}, "ground_state": {"method": "r²SCAN", "program": "our DFT code", "energy_above_hull_meV_per_atom": 1, "magnetic_order": "none"}, "notes_on_the_results": {"notes": ["Part of Ge 4p lies far down, among the s bands, which pull its lower mark down to −14.1 eV, and can pull its centre too, which comes out at −7.38 eV, so neither is given as a value.", "At the conduction-band bottom the band is so light that few k-points lie near it, so the shares within 0.3 eV of it may be off by 10 points.", "The rest of the states lies in shells that aren't named, such as most elements' outer s, or in no orbital, as between the atoms. At the conduction-band bottom it is so large that the named shells are a poor description. Most metals' empty p shells aren't projected on, so their neighbours' counts and shares take in part of that weight."]}, "run_times": {"this_property": ["Our DFT code, r²SCAN single point with density of states (16 atoms, 100 k-points, 648-point k-mesh for the density of states): 64 s on 16 vCPUs (AMD EPYC)."]}}